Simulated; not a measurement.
{"formula": "CuGa3P2Se2", "space_group": "P-4m2", "property": "infrared spectrum", "method": {"name": "r²SCAN, from the harmonic vibrations at Γ and the Born charges", "program": "dft", "known_error": "In our tests of r²SCAN on 200 measured infrared and Raman lines of 41 crystals, half of the frequencies were within 1.6% and nine in ten within 7%, soft ones worst, but no intensity was compared with a measurement."}, "notes": ["By symmetry, the optical modes are 3A1, seen in Raman spectra alone; and 4B2 + 7E, seen in both Raman and infrared spectra.", "The lines are at their harmonic, transverse frequencies. Stability away from Γ wasn't calculated. Only some are described one by one, mostly the strongest. Intensities are areas, averaged over directions and for a mole of the formula as it's written. A relative one has the largest as 100, and is null where symmetry forbids the line. Brackets give the direction of the field that is absorbed. Only the main shares of the kinetic energy are given. A line with no motion named may still stretch bonds.", "The remaining notes are on the crystal's structure and ground state.", "r²SCAN puts Cu's and Ag's filled d levels too high, so such a compound's gap is typically 0.6 to 1.1 eV too narrow, and can close."], "structure": {"cell": {"a": 3.884, "c": 11.142}, "sites": [["Cu", "1a", 0, 0, 0], ["Ga", "1d", 0, 0, 0.5], ["Ga", "2f", 0.5, 0.5, 0.2578], ["P", "2g", 0, 0.5, 0.3783], ["Se", "2g", 0, 0.5, 0.8745]], "relaxed_in": "r²SCAN", "starting_structure": "a calculated one, made by putting other elements into a structure from the Materials Project or the Crystallography Open Database and relaxing it with the learned potential PET-OMat"}, "values": {"infrared_active_lines": 11, "strongest_line_cm-1": 359, "its_intensity_km_per_mol": 630, "total_intensity_km_per_mol": 1863, "highest_polar_longitudinal_frequency_cm-1": 384, "lines": [{"frequency_cm-1": 61, "symmetry": "E (⊥ c)", "relative_intensity": 0, "raman_active": true, "kinetic_energy": "Cu 42%, Se 35%, Ga 19%"}, {"frequency_cm-1": 185, "symmetry": "B2 (∥ c)", "relative_intensity": 5, "raman_active": true, "kinetic_energy": "Se 42%, Cu 27%, Ga 27%", "motion": "stretches Cu–Se"}, {"frequency_cm-1": 191, "symmetry": "E (⊥ c)", "relative_intensity": 12, "raman_active": true, "kinetic_energy": "Se 56%, Cu 43%", "motion": "stretches Cu–Se"}, {"frequency_cm-1": 226, "symmetry": "E (⊥ c)", "relative_intensity": 49, "raman_active": true, "kinetic_energy": "Se 52%, Ga 48%"}, {"frequency_cm-1": 262, "symmetry": "B2 (∥ c)", "relative_intensity": 16, "raman_active": true, "kinetic_energy": "Ga 78%, Se 22%"}, {"frequency_cm-1": 352, "symmetry": "E (⊥ c)", "relative_intensity": 49, "raman_active": true, "kinetic_energy": "P 77%, Ga 23%", "motion": "stretches Ga–P"}, {"frequency_cm-1": 359, "symmetry": "E (⊥ c)", "relative_intensity": 100, "raman_active": true, "kinetic_energy": "P 76%, Ga 24%", "motion": "stretches Ga–P"}, {"frequency_cm-1": 366, "symmetry": "B2 (∥ c)", "relative_intensity": 64, "raman_active": true, "kinetic_energy": "P 73%, Ga 26%", "motion": "stretches Ga–P"}, {"frequency_cm-1": 373, "symmetry": "A1", "relative_intensity": null, "raman_active": true, "kinetic_energy": "P 83%, Ga 16%", "motion": "stretches Ga–P"}], "all_absorbing_lines_cm-1": [61, 78, 100, 135, 185, 191, 226, 262, 352, 359, 366], "their_relative_intensities": [0, 0, 0, 0, 5, 12, 49, 16, 49, 100, 64]}, "ground_state": {"method": "r²SCAN", "program": "dft", "energy_above_hull_meV_per_atom": 8, "magnetic_order": "none"}, "notes_on_the_results": {"notes": ["The Born charges, as means over directions and each element's atoms, are 0.89 for Cu, 2.31 for Ga, −2.19 for P and −1.71 for Se."]}, "run_times": {"this_property": ["r²SCAN DFPT Γ-point phonons, permittivity and Born charges with their ground state (8 atoms, 128 k-points, 128-point k-mesh for the field's response in a reduced basis): 2.2 min on 16 vCPUs (AMD EPYC)."]}}